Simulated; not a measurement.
{"step": "Ti(Cp)* → Ti* + (Cp)*", "abbreviations": {"Cp": "cyclopentadienyl, C5H5"}, "face": "γ-TiAl(110)", "about": "Part of a network of reactions for the thermal atomic layer deposition of TiAl on itself. The slab was cut from the crystal at rev-vdW-DF2's lattice (a = 2.808, c = 4.064 Å), and is 8.4 Å thick, with its lowest 57% of atoms held and Al outermost. Its indices are those of the usual four-atom cell, whose a is √2 times that one. In rev-vdW-DF2 it had the lowest surface energy, by only 1 to 3%, of 8 endings of 5 low-index faces that aren't polar, each in its smallest cell, at chemical potentials midway between those of the film's equilibria with its two neighbouring solids. In rev-vdW-DF2's tests of this slab with Cl, CO and an adatom, a finer k-mesh than the energies' moved an energy of adsorption by up to 0.02 eV (1.3%), a wider cell (where the site was the same) by 0.02 eV (1.4%), and more held layers by 0.09 eV (6.0%), where the percentages are of those energies' mean size. The film is taken to be this form of the crystal, though it may grow in another, or be amorphous. The clean slab has no moment in rev-vdW-DF2, but r²SCAN+rVV10 has a magnetic state that is 5 meV an atom lower, which isn't used.", "method": "Plane-wave PAW DFT in our DFT code. rev-vdW-DF2 made the structures and vibrations, from starts that learned potentials proposed, and r²SCAN+rVV10, optB88-vdW and RPBE are single points on those structures. optB88-vdW is close kin to rev-vdW-DF2, so their agreement shows little, and RPBE has no dispersion, so it binds large fragments too weakly. A star marks what is adsorbed. Each fragment is alone in its cell on a clean face, where a film that grows is crowded and rough. Energies are electronic, with no zero-point energy unless they say so. The slab is Al48Ti36, with its lowest 48 atoms held, in a cell of 1.37 nm² by 25 Å, with a dipole correction. Its k-mesh is 2×2 shifted for structures and 3×3 for energies, which are extrapolated from a Gaussian smearing of 0.2 eV. Each energy had a search for lower electronic states. rev-vdW-DF2's also tested for a magnet, and the other methods have spin only where it found one. Wavenumbers are with the slab held still, so by the reduced mass the stretch of a bond to one of its atoms is too low, by up to about half where that atom is much the lighter. Reactants and products are each at their lowest found, and apart, from runs that aren't among those timed here. Atoms count as bonded within 1.22 times the sum of their covalent radii plus 0.1 Å, and hollows of different stacking aren't told apart.", "search": "The learned potential PET-MAD began 32 scans, and refined the lowest, which it also tried at 24 other places. Another learned potential climbed from 32 copies of the lowest tops. DFT tried 3 of the lowest paths, and a lower one may exist. Moves between sites and conformers are taken to be faster than the step. One calculator jumped between all these structures, which is the likely cause of any warning on its trajectory's energy.", "known_errors": ["Against 15 barriers of small molecules on Ru, Rh, Ir and NiAl, derived from measurements (three are those of functionals that match molecular beams, one of them RPBE), the mean absolute error was 0.41 eV (46% of the mean size) in rev-vdW-DF2, 0.50 (55%) in r²SCAN+rVV10, 0.35 (39%) in optB88-vdW and 0.16 (18%) in RPBE. On average rev-vdW-DF2 put the 7 from the gas 0.56 eV (77%) too low, the 5 splittings on the surface 0.29 eV (31%) too low and the 3 recombinations 0.28 eV (22%) too high. In rev-vdW-DF2, 29 differences between them of over 0.2 eV (0.87 on average) were 58% off, and 86% had the right sign. So rev-vdW-DF2 missed our pass mark (0.2 eV and 25%, with differences under 50% off and 85% right in sign). RPBE met it. Trends between faces are barely tested. No measured case had a halogen, a precursor or a large ligand, or was on Mo or a silicide.", "In all 26 whole reactions that were checked against tabulated enthalpies (of metal halides, carbonyls and RuO₄), all four methods put the way from the gaseous precursor to the film too far uphill, by a mean 1.6 to 1.9 eV a molecule (47% to 57% of the mean size). Their spread doesn't show this error, and how it's shared among the steps is unknown.", "A random 162 steps were searched again on PET-MAD alone, about three times as hard and from another seed. In rev-vdW-DF2 its top was over 0.1 eV lower (about 14% of a typical barrier) in 24, and that much higher in 11. Only 10 of the lower ones were converged saddles that lead to the products, and those were at most 0.5 eV lower.", "As a test of the program alone, VASP made r²SCAN+rVV10 single points on the same structures for 1099 steps of smaller fragments without spin. Its barriers differed from our DFT code's by a mean 0.004 eV (0.6% of their mean size), and by at most 0.03."], "outcome": "The top is a saddle that was converged on DFT's forces, with a negative curvature along its mode. DFT relaxations from its two sides gave the structures before and after it. Those could stop at 0.05 eV/Å, so either may be a shelf and no true minimum.", "top_above_the_reactants_eV": {"rev-vdW-DF2": 2.44, "r²SCAN+rVV10": 2.72, "optB88-vdW": 2.39, "RPBE": 2.5, "range": "0.33 eV, 13% of their mean size (0.33 eV without RPBE)"}, "reaction_energy_eV": {"rev-vdW-DF2": 2.11, "r²SCAN+rVV10": 2.33, "optB88-vdW": 2.08, "RPBE": 2.16, "range": "0.25 eV, 12% of their mean size (0.25 eV without RPBE)", "signs": "agree"}, "rates": {"about": "By transition-state theory, at kT/h over the highest in free energy of the top and the two sides, with no tunnelling, diffusion or count of equivalent paths. Where two fragments meet, a constant is per site, and is to be multiplied by both coverages. The adsorbate's atoms vibrate harmonically on a rigid slab, with imaginary modes and those under 50 cm⁻¹ raised to that, which understates the entropy of what is loosely bound.", "°C": [200, 300, 400], "forward": {"rev-vdW-DF2_zero_point_change_to_the_top_eV": -0.07, "rev-vdW-DF2_prefactor_over_the_top_at_300_°C_per_s": "3.5e+12", "log10_rate_constant_per_s": {"rev-vdW-DF2": [-12.8, -8.3, -5.2], "r²SCAN+rVV10": [-15.7, -10.7, -7.2], "optB88-vdW": [-12.3, -7.9, -4.8], "RPBE": [-13.4, -8.8, -5.6], "range": [3.4, 2.8, 2.4], "range_without_RPBE": [3.4, 2.8, 2.4]}}, "backward": {"rev-vdW-DF2_zero_point_change_to_the_top_eV": -0.03, "rev-vdW-DF2_prefactor_over_the_top_at_300_°C_per_s": "2.0e+12", "log10_rate_constant_per_s": {"rev-vdW-DF2": [9.1, 9.6, 10.0], "r²SCAN+rVV10": [8.4, 9.1, 9.6], "optB88-vdW": [9.2, 9.8, 10.2], "RPBE": [9.0, 9.6, 10.0], "range": [0.8, 0.7, 0.6], "range_without_RPBE": [0.8, 0.7, 0.6]}}}, "in_rev-vdW-DF2": {"apart": {"Ti(Cp)*": "Ti to 4 Al and 1 Ti", "Ti*": "Ti to 4 Al and 1 Ti", "(Cp)*": "C to 1 Al (×2)"}, "along_the_path": {"before": {"eV_against_the_top_on_the_structures_mesh": -2.46, "parting_Ti1–C4_Å": 2.34, "bonded": "Ti to 4 Al and 1 Ti"}, "top": {"eV_against_the_top_on_the_structures_mesh": 0.0, "parting_Ti1–C4_Å": 3.33, "bonded": "Ti to 4 Al and 1 Ti; C to 1 Al (×2)"}, "after": {"eV_against_the_top_on_the_structures_mesh": -0.41, "parting_Ti1–C4_Å": 5.2, "bonded": "Ti to 4 Al and 1 Ti; C to 1 Al (×2)"}}, "at_the_top": {"bonds_to_the_slab_Å": {"Ti1–Ti(s)": [2.42], "Ti1–Al(s)": [2.76, 2.77, 2.79, 2.8], "C4–Al(s)": [2.42], "C8–Al(s)": [2.51]}, "own_bonds_Å": {"C2–C4": 1.45, "C4–C6": 1.43, "C6–C8": 1.41, "C2–C10": 1.38, "C8–C10": 1.44}, "bader_charge_e": -0.22, "bader_charges_e": {"Ti1": 0.51, "C2": -0.09, "C4": -0.34, "C6": -0.07, "C8": -0.27, "C10": -0.06}, "work_function_eV": {"clean": 4.29, "with_it": 4.04}, "d_band_centre_of_the_bonded_atoms_when_clean_eV": 1.13, "moment_of_the_cell_μB": 0.47, "largest_move_of_a_slab_atom_Å": 0.35, "wavenumbers_cm-1": "29i 67 72 116 138 159 173 180 193 572 580 678 690 726 802 811 832 850 970 997 1040 1048 1101 1235 1319 1342 1391 1442 3040 3072 3090 3115 3130", "structure_Å": "Ti1 0.00 0.00 1.06; C2 -3.15 -0.03 2.81; H3 -2.54 -0.92 3.00; C4 -2.65 1.31 2.58; H5 -1.67 1.68 2.89; C6 -3.80 2.16 2.50; H7 -3.78 3.24 2.41; C8 -4.96 1.36 2.56; H9 -5.96 1.74 2.76; C10 -4.53 0.00 2.79; H11 -5.19 -0.86 2.93; Ti(s) -0.12 0.01 -1.36; Al(s) 2.18 -1.36 0.03; Al(s) -2.13 -1.45 -0.01; Al(s) 2.17 1.37 0.04; Al(s) -2.25 1.42 0.20; Al(s) -5.78 1.38 0.19"}}, "doubts": ["Some of these results are doubtful; see the notes after them."], "notes_on_the_results": {"doubts": ["Ti(Cp)* has a moment, but r²SCAN+rVV10 would make the whole slab a magnet. So that method ran without spin, and its energy includes rev-vdW-DF2's change with spin, of -0.03 eV.", "Ti* has a moment, but r²SCAN+rVV10 would make the whole slab a magnet. So that method ran without spin, and its energy includes rev-vdW-DF2's change with spin, of -0.03 eV.", "The top has a moment, but r²SCAN+rVV10 would make the whole slab a magnet. So that method ran without spin, and its energy includes rev-vdW-DF2's change with spin, of -0.04 eV."]}, "run_times": ["a search for a fragment's poses with the learned potential PET-MAD (95 atoms): 651 s on 16 vCPUs (AMD EPYC).", "a search for a step's saddles with the learned potential PET-MAD (95 atoms): 1,169 s on 16 vCPUs (AMD EPYC).", "rev-vdW-DF2 search for a saddle and its ends in our DFT code, with the learned potential PET-MAD choosing the steps, 2 runs (95 atoms): 1,384 to 4,165 s each on 16 vCPUs (AMD EPYC, Intel Xeon).", "rev-vdW-DF2 relaxation of a slab in our DFT code (84 atoms): 24 s on 16 vCPUs (AMD EPYC).", "rev-vdW-DF2 single point on a slab in our DFT code, with a search for lower electronic states, 4 runs (84 to 95 atoms): 22 to 527 s each on 16 vCPUs (AMD EPYC, Intel Xeon).", "r²SCAN+rVV10 single point on a slab in our DFT code, with a search for lower electronic states, 2 runs (84 to 95 atoms): 85 to 291 s each on 16 vCPUs (AMD EPYC).", "optB88-vdW single point on a slab in our DFT code, with a search for lower electronic states, 2 runs (84 to 95 atoms): 35 to 544 s each on 16 vCPUs (AMD EPYC).", "RPBE single point on a slab in our DFT code, with a search for lower electronic states, 2 runs (84 to 95 atoms): 26 to 375 s each on 16 vCPUs (AMD EPYC).", "searches for saddles and their ends with a learned potential, and not DFT (95 atoms): 36 s on one shared H100.", "rev-vdW-DF2 force constants of an adsorbate by finite differences in our DFT code, 2 runs (95 atoms): 638 to 1,945 s each on 16 vCPUs (AMD EPYC, Intel Xeon)."]}